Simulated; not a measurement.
{"series": "Capture at the levels of Ge_Al–Ti_Al in wurtzite AlN", "what_changes": "the charge", "about": "These values are gathered from the members' own records, and the series may have further members that aren't given here. A pair of members is compared in the methods that have both. The methods disagree on it if two put it in opposite orders, each by more than any stated margin, and it's otherwise too close to tell if one is within that margin. Signs are counted likewise. A percentage is null where the mean size is within the margin. Agreement between methods doesn't show that they're right.", "quantities": [{"quantity": "the level above the valence band, in eV", "methods_and_checks": ["DFT, in supercells of 120 to 224 sites, with the screened hybrid HSE06, r²SCAN with 1/ε∞ of exact exchange (DD-r²SCAN), the middle-range hybrid HISS and plain r²SCAN. Each has its own band edges and its own curves, along the line between the two charges' minima. A small v is a vacancy. HSE06's levels passed their lab check, missing 55 measured ones, mostly in Si, Ge and GaN, by 0.13 eV on average (10% of the gap), while HISS's and r²SCAN's failed it. HSE06's differences within a host missed by 0.14 eV, nearly their own mean size, its only three in oxides were about 0.4 eV too shallow, and no gate oxide or silicon nitride was checked."], "members": [{"member": "(+2/+1)", "note": "Its own record has further notes.", "HSE06": 2.88, "DD-r²SCAN": 3.25, "HISS": 3.01, "r²SCAN": 2.56}, {"member": "(+1/0)", "note": "0 is never the stable charge.", "HSE06": 4.41, "DD-r²SCAN": 4.83, "HISS": 4.79, "r²SCAN": 3.88}, {"member": "(-1/-2)", "note": "Its own record has further notes.", "HSE06": 5.5, "DD-r²SCAN": 6.15, "HISS": 6.19, "r²SCAN": 4.8}], "agreement": {"margin": 0.03, "all methods": {"on_each_member's_sign": {"agree": 3, "disagree": 0}, "on_each_pair's_order": {"agree": 3, "disagree": 0}}, "DD-r²SCAN against HSE06": {"on_each_member's_sign": {"agree": 3, "disagree": 0}, "on_each_pair's_order": {"agree": 3, "disagree": 0}, "mean_difference": 0.48, "mean_absolute_difference_as_percent_of_the_mean_size": 11.3, "mean_absolute_difference_in_changes_between_members_as_percent_of_their_mean_size": 10.7}, "HISS against HSE06": {"on_each_member's_sign": {"agree": 3, "disagree": 0}, "on_each_pair's_order": {"agree": 3, "disagree": 0}, "mean_difference": 0.4, "mean_absolute_difference_as_percent_of_the_mean_size": 9.4, "mean_absolute_difference_in_changes_between_members_as_percent_of_their_mean_size": 21.4}, "r²SCAN against HSE06": {"on_each_member's_sign": {"agree": 3, "disagree": 0}, "on_each_pair's_order": {"agree": 3, "disagree": 0}, "mean_difference": -0.517, "mean_absolute_difference_as_percent_of_the_mean_size": 12.1, "mean_absolute_difference_in_changes_between_members_as_percent_of_their_mean_size": 14.5}}}, {"quantity": "the mean of the two charges' relaxation energies, in eV", "methods_and_checks": ["DFT, in supercells of 120 to 224 sites, with the screened hybrid HSE06, r²SCAN with 1/ε∞ of exact exchange (DD-r²SCAN), the middle-range hybrid HISS and plain r²SCAN. Each has its own band edges and its own curves, along the line between the two charges' minima. A small v is a vacancy. These missed their lab check: 20 in HSE06, mostly in GaN, were too large by 0.17 eV on average (53% of their mean), as an offset and not a factor, though changes within a host were good to 28%."], "members": [{"member": "(+2/+1)", "note": "Its own record has further notes.", "HSE06": 0.84, "DD-r²SCAN": 0.89, "HISS": 0.94, "r²SCAN": 0.76}, {"member": "(+1/0)", "note": "0 is never the stable charge.", "HSE06": 0.75, "DD-r²SCAN": 0.82, "HISS": 0.85, "r²SCAN": 0.69}, {"member": "(-1/-2)", "note": "Its own record has further notes.", "HSE06": 0.8, "DD-r²SCAN": 0.85, "HISS": 0.79, "r²SCAN": 0.76}], "agreement": {"margin": 0.03, "all methods": {"on_each_member's_sign": {"agree": 3, "disagree": 0}}, "DD-r²SCAN against HSE06": {"on_each_member's_sign": {"agree": 3, "disagree": 0}, "on_each_pair's_order": {"disagree": 0}, "mean_difference": 0.0567, "mean_absolute_difference_as_percent_of_the_mean_size": 7.1, "mean_absolute_difference_in_changes_between_members_as_percent_of_their_mean_size": 22.2}, "HISS against HSE06": {"on_each_member's_sign": {"agree": 3, "disagree": 0}, "mean_difference": 0.0633, "mean_absolute_difference_as_percent_of_the_mean_size": 8.8, "mean_absolute_difference_in_changes_between_members_as_percent_of_their_mean_size": 122.2}, "r²SCAN against HSE06": {"on_each_member's_sign": {"agree": 3, "disagree": 0}, "on_each_pair's_order": {"disagree": 0}, "mean_difference": -0.06, "mean_absolute_difference_as_percent_of_the_mean_size": 7.5, "mean_absolute_difference_in_changes_between_members_as_percent_of_their_mean_size": 44.4}}}, {"quantity": "the classical barrier to capturing an electron, in eV, where the level is in the gap and the curves give one under 2.5", "methods_and_checks": ["DFT, in supercells of 120 to 224 sites, with the screened hybrid HSE06, r²SCAN with 1/ε∞ of exact exchange (DD-r²SCAN), the middle-range hybrid HISS and plain r²SCAN. Each has its own band edges and its own curves, along the line between the two charges' minima. A small v is a vacancy. These missed their lab check: half of 16 in HSE06 were 0.12 to 2.3 eV where the measured activation energy is under 0.09, so a high one doesn't show that the real capture is slow."], "members": [{"member": "(+2/+1)", "note": "Its own record has further notes."}, {"member": "(+1/0)", "note": "0 is never the stable charge.", "HSE06": 0.09, "r²SCAN": 0.06}, {"member": "(-1/-2)", "note": "Its own record has further notes.", "DD-r²SCAN": 0.04, "HISS": 0.04}]}]}